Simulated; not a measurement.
{"formula": "Hg3CdTe4", "space_group": "Pmn2_1", "property": "surface energy and work function", "of": {"face": "(0 1 0)", "termination": "Hg2Te2, with HgCdTe2 at 1.33 Å beneath it as cut"}, "method": {"name": "r²SCAN+rVV10 on a slab", "program": "dft", "known_error": "In our r²SCAN tests, work functions were 0.2 eV too low on average and up to 0.7 (37 faces of 16 crystals), and five elements' mean surface energies within 21% of measurement; compounds' are untested."}, "notes": ["The surface stress is rough: in our test on one face of a metal, it went from 0.8 to 1.9 N/m with the mesh and the thickness.", "The cut breaks 5.7 Hg–Te (2.83 Å) bonds per nm², for the two new faces together.", "The slab is bare and stoichiometric. A learned potential (PET-OMat) chose its cut and starting positions, from which r²SCAN+rVV10 relaxed it. A reconstruction may have been missed, and no other thickness was tried.", "The values leave out spin–orbit coupling."], "caution": "Some of these results are doubtful; see the notes after them.", "values": {"surface_energy_J_per_m2": 0.22, "work_function_eV": null, "tensile_surface_stress_averaged_over_directions_N_per_m": 0.3, "outer_atoms_move_out_from_slab_middle_A": {"Hg": -0.71, "Te": 0.27}}, "structure": {"cell": {"a": 9.207, "b": 7.975, "c": 7.572}, "sites": [["Hg", "2a", 0, 0.1663, 0], ["Hg", "4b", 0.25, 0.3329, 0.4989], ["Cd", "2a", 0, 0.8333, 0.5008], ["Te", "2a", 0, 0.1663, 0.626], ["Te", "2a", 0, 0.8331, 0.1271], ["Te", "4b", 0.2499, 0.6665, 0.6253]], "relaxed_in": "r²SCAN+rVV10", "starting_structure": "a calculated one from the Alexandria database", "slab": {"atoms": 32, "thickness_A": 15.9, "surface_cell": {"a": 7.57, "b": 9.21, "gamma": 90.0}}}, "ground_state": {"method": "r²SCAN+rVV10", "program": "dft", "energy_above_hull_meV_per_atom": 10, "magnetic_order": "none"}, "notes_on_the_results": {"notes": ["The crystal has next to no gap, but the slab has one of 0.68 eV, and its Fermi level is taken at the middle of that. So its levels are unreliable, and aren't given as values.", "The atoms of so soft a crystal can stay where the learned potential left them, with forces under the limit, so the outer atoms' moves are unsure.", "Another cut of this face gives 0.26 J/m².", "The remaining notes are on the crystal's structure and ground state.", "Another structure of this formula, one from the Materials Project in space group P-43m, lies 6 meV per atom below the crystal.", "The ground state's bands, in r²SCAN+rVV10, touch or overlap only slightly, and that functional can close a real gap."]}, "run_times": {"this_property": ["The learned potential PET-OMat, first guess at the structure, which DFT may not use (16 atoms): 8 s on 4 vCPUs (AMD EPYC).", "The learned potential PET-OMat, screening and relaxations of candidate slabs, 3 runs (at most 112 atoms): from 56 s (1 face) to 4.5 min (13 faces) on 16 vCPUs (AMD EPYC), summing to 6.4 min.", "r²SCAN+rVV10 relaxation in a fixed cell, 5 runs (32 atoms, cell with vacuum): from 85 s (15 k-points, 5 steps) to 2.0 min (15 k-points, 7 steps) on 16 vCPUs (AMD EPYC), summing to 8.4 min.", "r²SCAN+rVV10 single point, 8 runs: from 75 s (32 atoms, 40 k-points, cell with vacuum) to 1.7 min (32 atoms, 56 k-points, cell with vacuum) on 16 vCPUs (AMD EPYC), summing to 12 min.", "r²SCAN+rVV10 single point with band energies, 5 runs (32 atoms, cell with vacuum): from 2.0 min (40 k-points, bands at 14 k-points) to 2.4 min (48 k-points, bands at 14 k-points) on 16 vCPUs (AMD EPYC), summing to 11 min.", "Together these used 10 vCPU-hours.", "These runs were for 5 cuts of its faces together."]}}